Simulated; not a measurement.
{"formula": "CaMgSi", "space_group": "Pnma", "property": "point defect", "of": {"defect": "interstitial Ca"}, "method": {"name": "HSE06 supercell at one k-point, with the atoms held where r²SCAN left them after a search in PBEsol, and corrected for its size", "program": "VASP 6.6.1, with our DFT code for the band gap and the permittivities, and pydefect 0.10.1 for the correction", "known_error": "This sort of defect wasn't checked systematically, but donors' levels deeper than 0.1 eV were 0.3 eV from measured ones on average, and anion vacancies' 0.5 eV."}, "notes": ["Only its likeliest places were calculated, so a lower one may have been missed. Only the nearest neighbours are listed, so longer bonds may be left out.", "A shallow level's depth isn't the hybrid's own, since the model takes its mass and permittivity from the study in r²SCAN."], "caution": "Some of these results are doubtful; see the notes after them.", "values": {"host_band_gap_eV": 0.29, "stable_charges": [2, 1, 0], "further_charges_may_be_stable": true, "transition_levels": [{"charges": "+2/+1", "above_valence_band_eV": 0.24, "below_conduction_band_eV": 0.05, "kind": "shallow donor"}, {"charges": "+1/0", "above_valence_band_eV": 0.28, "below_conduction_band_eV": 0.01, "kind": "shallow donor"}]}, "structure": {"cell": {"a": 7.473, "b": 4.426, "c": 8.272}, "sites": [["Ca", "4c", 0.0189, 0.25, 0.1811], ["Mg", "4c", 0.1435, 0.25, 0.5639], ["Si", "4c", 0.271, 0.25, 0.8861]], "relaxed_in": "r²SCAN", "starting_structure": "a measured one from the Crystallography Open Database"}, "ground_state": {"method": "r²SCAN", "program": "our DFT code", "energy_above_hull_meV_per_atom": 0, "magnetic_order": "none"}, "notes_on_the_results": {"notes": ["Charges from +2 to 0 were calculated, in a supercell of 48 atoms whose images lie 11.1 Å apart. There, at one mean-value k-point, away from Γ, VASP relaxed six defect structures with PBEsol, and then, with r²SCAN, the best at each charge that the defect held. A relaxation stops, often at its first step in the second functional, once it is predicted to gain under 4 meV more in the first or 8 meV in the second, and that gain is counted. One that runs out of steps may have up to 50 meV left. The size correction (after Kumagai and Oba) uses a static permittivity of 24 to 28 by axis, from our DFT code's perturbation theory with r²SCAN. That functional gives this crystal a direct gap of only 0.18 eV, so the permittivity is a rough one, from a coarse k-mesh that avoids the points of high symmetry.", "VASP then ran HSE06 on two of the defect's structures and on the perfect cell, with the atoms held. Those are the states that were stable in r²SCAN or might become so, and the hybrid hasn't tested any other charge. The valence-band top is the perfect cell's highest level, moved by r²SCAN's step from its k-point to the true top, and the gap of 0.3 eV is HSE06's by our DFT code.", "As the Fermi level rises through the gap, the defect's charge goes from +2 to +1, then 0. (+2/+1) is shallow: no deeper state of its electron was found, and a hydrogen-like model with a calculated band mass of 0.61 free-electron masses binds it by roughly 0.049 eV. (+1/0) is shallow: no deeper state of its electron was found, and a hydrogen-like model with a calculated band mass of 0.61 free-electron masses binds it by roughly 0.012 eV. No negative state was found to be stable in the gap.", "Counting from the valence-band top, the study from r²SCAN's energies, in the same gap, has (+2/+1) shallow, about 0.049 eV from the conduction-band bottom by a hydrogen-like model; (+1/0) shallow, about 0.012 eV from the conduction-band bottom by a hydrogen-like model.", "At a charge of +2, it has 1 Mg at 2.64 Å, 4 Si at 2.74 to 2.99 Å and 3 Ca at 2.76 to 2.86 Å.", "In HSE06 some of the charge is in a band at a charge of +1, so that state is left out.", "No run was made at a negative charge, since the search stops where PBEsol shows no level of the defect's own for more electrons, so such a state isn't ruled out.", "These further numbers aren't settled. A state at a charge of +1 isn't counted, since some of the charge is in a band. If it is counted, then by HSE06's own states, at +2 and +1, (+2/+1) lies 0.12 eV above the valence-band top. The energy of so spread an electron depends on the cell. At its one k-point, the perfect crystal's lowest empty level lies 0.30 eV above the conduction-band bottom, and the electron gains up to 0.12 eV by exchange with itself.", "The remaining notes are on the crystal's structure and ground state.", "Learned potentials relaxed some other structures of this formula and put them higher, and DFT didn't calculate them, so one may still be lower.", "In r²SCAN, a gap as narrow as this crystal's is often half the real one, or less."]}, "run_times": {"this_property": ["Our DFT code, r²SCAN single point (12 atoms, 45 k-points): 5 s on 4 vCPUs (AMD EPYC).", "Our DFT code, HSE06 single point with band energies, 3 runs (12 atoms, 54 k-points): from 68 s (bands at 2 k-points) to 87 s (bands at 4 k-points) on 16 vCPUs (AMD EPYC), summing to 3.8 min.", "Our DFT code, r²SCAN single point with band energies (12 atoms, 72 k-points, bands at 4 k-points): 8 s on 4 vCPUs (AMD EPYC).", "Our DFT code, r²SCAN DFPT permittivity and Born charges with their ground state (12 atoms, 45 k-points): 84 s on 16 vCPUs (AMD EPYC).", "Our DFT code, r²SCAN DFPT Γ-point phonons with their ground state (12 atoms, 45 k-points): 5.2 min on 16 vCPUs (AMD EPYC).", "pydefect, finite-size charge corrections, 7 runs: 2 to 4 s each on 4 vCPUs, summing to 20 s.", "Its runs, timed or not, include those on the perfect crystal, and the semilocal search for the defect's structures."]}}